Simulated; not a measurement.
{"formula": "Sc4RhAl12", "space_group": "Im-3m", "property": "electric field gradients and quadrupole couplings", "method": {"name": "r²SCAN", "program": "dft", "known_error": "In our tests on 74 crystals, 83 quadrupole couplings of various elements lay typically 10% from the measured ones, and within 25% four times in five, though small ones can be far off."}, "notes": ["The gradients are for atoms at rest. Vzz is the tensor's principal value of largest size. A coupling is the size of eQVzz/h, for the isotope's tabulated quadrupole moment Q (Stone, IAEA, INDC(NDS)-0833, 2021). A site's number counts its element's sites in the structure's order."], "caution": "Some of these results are doubtful; see the notes after them.", "structure": {"cell": {"a": 8.357}, "sites": [["Sc", "8c", 0.25, 0.25, 0.25], ["Rh", "2a", 0, 0, 0], ["Al", "12d", 0.25, 0, 0.5], ["Al", "12e", 0.2863, 0, 0]], "relaxed_in": "r²SCAN", "starting_structure": "a calculated one from the Alexandria database"}, "values": {"sites": {"Sc": {"Vzz_1e21_V_per_m2": 1.91, "asymmetry": 0.0, "isotope": "45Sc", "quadrupole_coupling_size_MHz": 10.1, "highest_NQR_line_MHz": 2.17}, "Rh": {"Vzz_1e21_V_per_m2": 0.0}, "Al1": {"Vzz_1e21_V_per_m2": 1.55, "asymmetry": 0.0, "Vzz_axis": "along ⟨100⟩", "isotope": "27Al", "quadrupole_coupling_size_MHz": 5.48, "highest_NQR_line_MHz": 1.64}, "Al2": {"Vzz_1e21_V_per_m2": -1.07, "asymmetry": 0.0, "Vzz_axis": "along ⟨100⟩ (towards a neighbouring Rh)", "isotope": "27Al", "quadrupole_coupling_size_MHz": 3.8, "highest_NQR_line_MHz": 1.14}}}, "ground_state": {"method": "r²SCAN", "program": "dft", "energy_above_hull_meV_per_atom": 44, "magnetic_order": "none"}, "notes_on_the_results": {"notes": ["By Löwdin's projections, Al1's p orbital along the axis of Vzz holds 0.66 electrons, and the two across it 0.82 each on average; Al2's p orbital along the axis of Vzz holds 0.74 electrons, and the two across it 0.76 each on average. These counts move charge from anions to cations, so they compare only between sites with like neighbours, and to about 0.03 electron. In our tests an imbalance of under 0.2 electron followed the gradient poorly.", "At Sc, a coarser mesh of k-points may change the gradient by up to a quarter, or by 0.04 × 10²¹ V/m² where it is small."]}, "run_times": {"this_property": ["r²SCAN single point with electric field gradients (17 atoms, 9×9×9 k-mesh): 5 s on 16 vCPUs (AMD EPYC).", "r²SCAN single point with electric field gradients (17 atoms, 7×7×7 k-mesh): 7 s on 4 vCPUs (AMD EPYC).", "r²SCAN single point (17 atoms, 7×7×7 k-mesh): 8 s on 4 vCPUs (AMD EPYC).", "Together these used 2.3 vCPU-minutes."]}}